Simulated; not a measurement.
{"material": "amorphous SiO₂/largely crystalline HfO₂ with an oxide layer of 50% Ce and 50% Ti", "family": "dipole layers between amorphous silica and largely crystalline hafnia", "design": {"dopant": "Ti", "codopant": "Ce", "share": 50}, "added_cations_1e14_per_cm2": {"Ce": 3.63, "Ti": 3.63}, "method": "Learned potentials made this structure. NEP89 quenched the two films, and PET-MAD relaxed them, and then, with every mass set to 25 u, melted the middle of the stack at 5000 K, held it at 3200 K for 4.5 ps, cooled it to 1400 K in 9 ps and then to 100 K, and relaxed it. r²SCAN at 500 eV (PAW, Γ point, dipole correction) then relaxed it for up to 12 steps, towards 0.12 eV/Å. Atoms tagged 0 stayed where the potentials put them, and those tagged 2 moved as one body. The undoped stacks' and crystalline oxides' values were calculated beforehand in the DFT code, with the same PAW files. A threshold shift is the vacuum step of a blank, which is the same stack with a layer of HfO₂, less this stack's.", "check_against_measurements": "This method missed its check: for six elements, differences between mean shifts were 0.32 V off, where 0.25 was allowed and predicting no change gives 0.44. That supports a large change's direction, and not its size. The other quantities are unchecked. No measured shift was compared for Ce. Measured with Ti alone, in other stacks: about +0.25 V for 1 nm of its oxide (Maeng et al., Applied Physics Letters 96, 082905, 2010).", "limits": "There is no silicon channel, gate metal or fixed charge, and the layer was put at the interface by hand. The potentials have no explicit long-range electrostatics. PET-MAD's energies favour large dipoles more than r²SCAN's do, so it probably exaggerates differences between layers. The slab's free faces can set its gap. The melt's height is fixed by an assumed volume for each oxide, which the added thickness mostly repeats.", "note": "This is one small glass. Its step scatters from glass to glass by 0.6 to 1.2 V, depending on the layer, so only the mean of many is a prediction. A state's shares are as the DFT code divides it among the atoms, and another division would give other shares.", "zero_of_the_shifts": "The blank only adds HfO₂ to HfO₂, which should shift nothing, yet its vacuum step lies 0.26 ± 0.05 V from that of the stack with no layer, for an unknown cause. So the zero of these shifts is unsure by about that much, and those from the blank were mostly more negative than the measured ones.", "threshold_shift_of_all_cells_V": {"mean": -0.348, "standard_error": 0.055, "cells": 124, "mean_from_the_stack_with_no_layer": -0.085}, "r2SCAN": {"vacuum_step_hafnia_less_silica_eV": -1.999, "slab_gap_eV": 1.27, "highest_filled_state_shares": {"O": 0.92, "Si": 0.02, "Hf": 0.0, "Ti": 0.03, "Ce": 0.02}, "lowest_empty_state_shares": {"O": 0.04, "Si": 0.0, "Hf": 0.0, "Ti": 0.0, "Ce": 0.96}, "threshold_shift_V": 0.141, "largest_force_left_eV_per_angstrom": 0.098, "dopants": {"Ce": {"effective_coordination_number": 4.72, "oxygen_bond_angstrom": 2.228, "share_of_its_oxygens_on_Si": 0.26, "share_of_its_oxygens_on_Hf": 0.78}, "Ti": {"effective_coordination_number": 4.78, "oxygen_bond_angstrom": 1.893, "share_of_its_oxygens_on_Si": 0.38, "share_of_its_oxygens_on_Hf": 0.44}}, "Si_O_Si_bridges": 41, "oxygens_on_one_Si": 14, "O_O_bonds": 0}, "structure_from_the_learned_potentials": {"cell_angstrom": [10.5, 10.5, 29.0], "elements": "O O Si O Si O O O O O Si Si O O O O O O O Si O O Si O O O O O Si O O O O Si O Si O Si O O Si O O O Si O O O Si O Si Si Si Si Si O O O O O O O O O Si Si Si Si O Si O Si Hf O O O Hf Hf O O O O O O Hf Hf O O O O O O O O O O O O O O O Hf Hf O O Hf Hf O O Hf Hf O O O Hf O O Hf Hf Hf O Hf O O O O O Hf O O Hf Hf O Hf O O O O Hf Hf O O Hf Hf O O Ti O O O O O Ti O O O O Ce Ti O O Ce O O O Ce Ce Ti", "tags": "000100110111100000111011001101010000010101100100101111111100111110000000112212212121222121111221222222112111122221221122112121122211211112121112111111111111111111111111", "positions_angstrom": [[3.497, 2.172, 6.228], [4.709, 10.22, 8.555], [0.591, 2.062, 8.59], [7.327, 2.49, 9.225], [2.102, 1.363, 6.238], [1.678, 7.81, 5.13], [1.394, 5.585, 16.245], [3.01, 3.32, 11.278], [9.574, 1.588, 8.246], [8.607, 0.569, 10.503], [6.804, 3.924, 9.674], [8.453, 5.744, 11.408], [5.538, 3.91, 10.68], [1.025, 2.388, 5.573], [9.637, 4.157, 6.321], [4.038, 8.484, 5.782], [7.383, 0.137, 8.197], [5.687, 0.768, 6.388], [5.157, 8.069, 10.553], [4.118, 4.479, 11.223], [9.563, 6.547, 10.542], [10.448, 8.305, 8.863], [4.505, 0.985, 9.572], [8.053, 4.457, 10.553], [1.365, 6.654, 7.511], [8.922, 6.267, 7.942], [7.772, 8.09, 9.489], [2.419, 7.912, 9.784], [2.509, 8.99, 5.888], [7.209, 9.295, 11.806], [2.26, 10.498, 5.363], [2.944, 1.066, 9.918], [4.19, 7.248, 8.159], [8.236, 1.189, 9.065], [9.948, 6.637, 5.596], [6.011, 10.142, 7.53], [7.526, 5.428, 5.902], [3.924, 7.257, 9.735], [5.747, 3.474, 6.303], [0.766, 2.857, 16.142], [4.978, 2.168, 6.843], [7.113, 6.66, 11.565], [0.624, 2.1, 10.197], [4.911, 2.234, 8.486], [9.001, 5.64, 6.45], [2.842, 9.086, 14.267], [5.216, 6.1, 6.263], [1.629, 1.094, 7.787], [8.317, 5.072, 14.33], [0.963, 3.523, 7.95], [5.682, 6.876, 15.004], [9.187, 7.314, 9.152], [1.916, 4.048, 16.149], [4.208, 4.479, 14.228], [6.816, 8.054, 10.813], [3.785, 5.763, 10.289], [4.158, 5.07, 12.727], [8.974, 5.381, 12.874], [6.573, 4.87, 8.356], [2.074, 9.091, 7.441], [4.516, 3.112, 19.438], [5.202, 0.681, 11.0], [0.595, 10.31, 14.748], [8.206, 3.45, 14.409], [8.467, 10.412, 11.967], [6.244, 4.941, 6.749], [4.938, 7.596, 6.791], [1.471, 7.997, 8.436], [6.199, 8.6, 7.063], [1.042, 6.544, 5.912], [1.518, 5.007, 5.628], [0.704, 3.779, 6.348], [9.992, 4.071, 19.711], [6.667, 1.997, 16.428], [6.402, 6.751, 22.054], [9.902, 4.228, 21.864], [6.318, 9.487, 19.791], [8.151, 5.636, 22.346], [8.147, 9.515, 23.8], [8.181, 10.368, 20.236], [6.401, 4.226, 21.863], [0.669, 7.572, 13.748], [2.901, 6.75, 22.056], [0.921, 2.212, 12.905], [4.65, 5.636, 22.346], [1.15, 0.388, 22.332], [8.154, 7.076, 23.866], [9.624, 7.574, 18.84], [9.9, 1.507, 22.046], [9.227, 10.017, 18.005], [8.179, 5.07, 20.138], [1.405, 8.259, 19.536], [4.732, 0.239, 20.218], [4.648, 9.516, 23.804], [4.651, 7.075, 23.869], [1.078, 5.497, 20.154], [6.398, 9.479, 21.851], [4.649, 4.262, 23.815], [9.901, 6.753, 22.044], [4.649, 1.82, 23.861], [9.901, 9.482, 21.849], [6.402, 8.225, 23.437], [2.958, 4.363, 19.647], [4.568, 8.253, 19.899], [2.901, 9.476, 21.85], [8.044, 1.246, 17.819], [10.043, 9.356, 19.764], [9.724, 2.319, 18.538], [5.33, 3.328, 14.218], [1.15, 5.636, 22.345], [9.901, 8.224, 23.431], [1.152, 4.262, 23.817], [1.15, 1.819, 23.863], [5.411, 7.967, 13.861], [2.901, 8.225, 23.437], [2.9, 1.503, 22.045], [10.028, 5.207, 18.097], [4.813, 7.008, 18.345], [9.901, 2.969, 23.444], [6.4, 2.969, 23.443], [2.643, 3.49, 17.55], [2.627, 9.676, 16.17], [8.149, 4.262, 23.819], [3.539, 8.719, 17.685], [2.899, 4.226, 21.861], [6.836, 7.731, 18.948], [1.036, 0.171, 20.176], [4.649, 0.387, 22.331], [1.146, 7.075, 23.867], [6.4, 1.503, 22.048], [6.676, 1.96, 14.464], [2.967, 9.594, 19.658], [8.15, 1.82, 23.865], [1.017, 6.676, 18.321], [2.234, 10.427, 12.18], [1.341, 3.039, 19.755], [6.228, 5.339, 18.076], [1.149, 9.515, 23.803], [1.218, 1.894, 18.067], [8.15, 0.39, 22.331], [2.824, 3.862, 14.825], [4.688, 5.519, 20.228], [6.31, 4.196, 19.729], [2.9, 2.969, 23.44], [1.014, 8.064, 16.615], [4.492, 5.761, 15.177], [2.019, 1.777, 11.288], [9.389, 5.563, 15.434], [6.413, 0.013, 18.078], [7.059, 2.527, 19.012], [5.879, 7.431, 16.528], [2.896, 0.865, 18.623], [9.952, 9.723, 16.32], [1.025, 0.063, 17.161], [3.771, 0.776, 16.162], [2.996, 6.016, 18.391], [5.518, 0.427, 13.985], [8.069, 6.582, 17.644], [1.102, 9.404, 13.23], [6.991, 5.926, 14.647], [9.904, 9.762, 12.389], [10.111, 1.941, 14.288], [9.17, 8.116, 15.857], [8.933, 0.784, 15.89], [8.112, 1.032, 13.113], [4.787, 1.591, 17.823], [4.586, 9.706, 12.754], [0.192, 6.936, 15.309]]}, "structure_after_r2SCAN": {"cell_angstrom": [10.5, 10.5, 29.0], "elements": "O O Si O Si O O O O O Si Si O O O O O O O Si O O Si O O O O O Si O O O O Si O Si O Si O O Si O O O Si O O O Si O Si Si Si Si Si O O O O O O O O O Si Si Si Si O Si O Si Hf O O O Hf Hf O O O O O O Hf Hf O O O O O O O O O O O O O O O Hf Hf O O Hf Hf O O Hf Hf O O O Hf O O Hf Hf Hf O Hf O O O O O Hf O O Hf Hf O Hf O O O O Hf Hf O O Hf Hf O O Ti O O O O O Ti O O O O Ce Ti O O Ce O O O Ce Ce Ti", "tags": "000100110111100000111011001101010000010101100100101111111100111110000000112212212121222121111221222222112111122221221122112121122211211112121112111111111111111111111111", "positions_angstrom": [[3.497, 2.172, 6.228], [4.709, 10.22, 8.555], [0.591, 2.062, 8.59], [7.328, 2.49, 9.255], [2.102, 1.363, 6.238], [1.678, 7.81, 5.13], [1.434, 5.824, 16.18], [3.044, 3.38, 11.287], [9.574, 1.588, 8.246], [8.645, 0.569, 10.489], [6.817, 3.935, 9.679], [8.45, 5.786, 11.382], [5.553, 3.939, 10.689], [1.025, 2.388, 5.573], [9.637, 4.157, 6.321], [4.038, 8.484, 5.782], [7.383, 0.137, 8.197], [5.687, 0.768, 6.388], [5.164, 8.115, 10.542], [4.141, 4.546, 11.205], [9.562, 6.569, 10.518], [10.448, 8.305, 8.863], [4.511, 1.001, 9.551], [8.062, 4.465, 10.573], [1.365, 6.654, 7.511], [8.922, 6.267, 7.942], [7.773, 8.12, 9.48], [2.423, 7.937, 9.785], [2.509, 8.99, 5.888], [7.236, 9.342, 11.807], [2.26, 10.498, 5.363], [2.96, 1.101, 9.908], [4.19, 7.248, 8.159], [8.236, 1.189, 9.065], [9.948, 6.637, 5.596], [6.011, 10.142, 7.53], [7.526, 5.428, 5.902], [3.93, 7.295, 9.727], [5.747, 3.474, 6.303], [0.772, 3.084, 16.085], [4.978, 2.168, 6.843], [7.104, 6.693, 11.538], [0.628, 2.142, 10.198], [4.911, 2.234, 8.486], [9.001, 5.64, 6.45], [2.893, 9.287, 14.243], [5.216, 6.1, 6.263], [1.629, 1.094, 7.787], [8.358, 5.221, 14.311], [0.963, 3.523, 7.95], [5.729, 7.037, 14.957], [9.18, 7.331, 9.133], [1.918, 4.271, 16.087], [4.212, 4.664, 14.183], [6.824, 8.102, 10.808], [3.801, 5.791, 10.24], [4.182, 5.223, 12.674], [9.006, 5.493, 12.85], [6.573, 4.87, 8.356], [2.074, 9.091, 7.441], [4.562, 3.432, 19.355], [5.227, 0.72, 10.973], [0.689, 10.499, 14.767], [8.221, 3.602, 14.384], [8.452, 10.496, 11.977], [6.244, 4.941, 6.749], [4.938, 7.596, 6.791], [1.471, 7.997, 8.436], [6.199, 8.6, 7.063], [1.042, 6.544, 5.912], [1.518, 5.007, 5.628], [0.704, 3.779, 6.348], [10.04, 4.375, 19.631], [6.707, 2.206, 16.336], [6.458, 7.092, 21.963], [9.958, 4.569, 21.773], [6.369, 9.794, 19.713], [8.208, 5.976, 22.255], [8.204, 9.856, 23.709], [8.229, 10.721, 20.138], [6.458, 4.567, 21.771], [0.737, 7.725, 13.696], [2.958, 7.091, 21.965], [1.009, 2.299, 12.912], [4.708, 5.977, 22.255], [1.206, 0.729, 22.241], [8.211, 7.417, 23.775], [9.67, 7.87, 18.804], [9.957, 1.848, 21.955], [9.216, 10.26, 17.929], [8.225, 5.376, 20.036], [1.449, 8.591, 19.47], [4.797, 0.556, 20.128], [4.705, 9.856, 23.713], [4.708, 7.416, 23.778], [1.127, 5.814, 20.076], [6.455, 9.82, 21.76], [4.706, 4.603, 23.724], [9.958, 7.094, 21.953], [4.706, 2.161, 23.77], [9.958, 9.822, 21.758], [6.459, 8.566, 23.346], [3.007, 4.666, 19.56], [4.616, 8.57, 19.828], [2.958, 9.817, 21.759], [8.081, 1.517, 17.746], [10.1, 9.686, 19.682], [9.75, 2.604, 18.496], [5.309, 3.489, 14.192], [1.207, 5.977, 22.254], [9.958, 8.564, 23.34], [1.208, 4.603, 23.726], [1.207, 2.16, 23.772], [5.454, 8.083, 13.776], [2.958, 8.566, 23.346], [2.957, 1.843, 21.954], [10.077, 5.518, 18.024], [4.858, 7.318, 18.277], [9.958, 3.31, 23.353], [6.457, 3.309, 23.351], [2.663, 3.764, 17.486], [2.639, 9.975, 16.098], [8.206, 4.602, 23.728], [3.581, 9.043, 17.618], [2.956, 4.567, 21.77], [6.868, 8.03, 18.865], [1.072, 0.522, 20.072], [4.706, 0.727, 22.239], [1.203, 7.415, 23.775], [6.457, 1.844, 21.957], [6.661, 2.122, 14.38], [3.025, 9.912, 19.575], [8.207, 2.16, 23.774], [1.075, 6.992, 18.278], [2.234, 10.504, 12.125], [1.384, 3.358, 19.689], [6.284, 5.628, 17.992], [1.206, 9.855, 23.712], [1.245, 2.15, 18.045], [8.207, 0.73, 22.24], [2.803, 4.085, 14.748], [4.748, 5.846, 20.136], [6.351, 4.49, 19.651], [2.957, 3.309, 23.349], [1.042, 8.313, 16.552], [4.537, 5.927, 15.142], [2.042, 1.842, 11.263], [9.443, 5.737, 15.385], [6.447, 0.305, 18.002], [7.076, 2.84, 18.875], [5.915, 7.677, 16.444], [2.96, 1.187, 18.573], [10.005, 9.922, 16.289], [1.039, 0.288, 17.184], [3.704, 1.119, 16.093], [3.045, 6.321, 18.312], [5.527, 0.558, 13.976], [8.124, 6.85, 17.607], [1.122, 9.552, 13.22], [7.043, 6.087, 14.637], [9.89, 9.912, 12.488], [10.127, 2.093, 14.228], [9.217, 8.297, 15.838], [8.996, 0.997, 15.825], [8.087, 1.182, 13.051], [4.83, 1.894, 17.733], [4.602, 9.813, 12.715], [0.236, 7.123, 15.264]]}, "run_times": ["melt and quench of 2 cells with the learned potential PET-MAD, 64 runs (168 atoms): 2,435 to 5,540 s each on 4 vCPUs (AMD EPYC, Intel Xeon).", "r²SCAN relaxation, 128 runs (168 atoms): 388 to 6,854 s each on 16 vCPUs (AMD EPYC, Intel Xeon).", "HSE06 single point, 3 runs (168 atoms): 588 to 840 s each on 16 vCPUs (AMD EPYC)."]}